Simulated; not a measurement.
{"formula": "Cu3AsS4", "space_group": "P-43m", "property": "dilute substitutional solute", "of": {"solute": "La"}, "method": {"name": "r²SCAN supercell, relaxed in a fixed cell and corrected for its strain", "program": "dft", "known_error": "In pure non-magnetic metals, plain r²SCAN missed 22 measured heats of solution by 0.13 eV on average and up to 0.5, 32 changes of volume by 0.6 Å³ and up to 3.8, with transition metals' the worst, and 18 bindings with a vacancy by 0.07 eV and up to 0.2, and all three heats at saturation were 0.3 to 0.7 eV too high; no compound was checked."}, "notes": ["One atom of La took the place of one of As or Cu or S in a supercell of 64 atoms that repeats every 10.5 Å, and the atoms were relaxed in the fixed cell. Each of three unlike sites was calculated.", "The remaining notes are on the crystal's structure and ground state.", "A real form can lie above another if it is made at high pressure or temperature. DFT can also misrank two forms, as r²SCAN puts rutile above anatase, and hcp Co above bcc.", "r²SCAN puts Cu's and Ag's filled d levels too high, so such a compound's gap is typically 0.6 to 1.1 eV too narrow, and can close."], "caution": "Some of these results are doubtful; see the notes after them.", "structure": {"cell": {"a": 5.259}, "sites": [["Cu", "3c", 0, 0.5, 0.5], ["As", "1a", 0, 0, 0], ["S", "4e", 0.2525, 0.2525, 0.2525]], "relaxed_in": "r²SCAN", "starting_structure": "a calculated one from the Materials Project"}, "values": {"replaces": "As", "heat_of_solution_from_its_element_eV": -5.15, "chemical_potential_of_the_replaced_atom_for_that_heat_from_its_element_eV": -0.7, "heat_of_solution_at_saturation_eV": 1.3, "change_of_volume_Å3_per_solute_atom": 19.9}, "ground_state": {"method": "r²SCAN", "program": "dft", "energy_above_hull_meV_per_atom": 37, "magnetic_order": "none"}, "notes_on_the_results": {"notes": ["Its heat of solution on As is −5.15 eV, counted from double hcp La (space group P6_3/mmc), so dissolving it gives off heat. By these energies the host lies above a mixture of other phases, and so can't grow in equilibrium. The conditions that those would set stand in for its growth, with a chemical potential, counted from the element at 0 K, of −0.70 eV for As. The heat would be −3.28 eV on Cu and −2.69 eV on S. At saturation the heat on As is 1.30 eV, with chemical potentials, counted from the elements at 0 K, of −6.45 eV for La and −0.70 eV for As, in equilibrium with elemental S, solid Cu₉As₄S₁₂ (structure by analogy), solid CuS from our own calculations and solid LaS₂ from the Materials Project. That heat depends on how stable solid Cu₉As₄S₁₂ and solid CuS really are, for which only a predicted structure was used. The higher the heat at saturation, the less dissolves. The host lies 37 meV per atom above its competing phases of other formulas, and is taken as level with them for the chemical potentials, which is a convention: setting them by the host and some of those phases could move a heat by many times that much.", "With the La on As, relaxing moves the nearest atoms: 4 S by 0.43 Å outwards. The La stays on the site, and as nearest neighbours has 4 S at 2.73 Å. By the cell's stress and the host's bulk modulus, each atom of La would swell the crystal by 19.9 Å³, or 109% of a mean atom's volume. For the fixed cell's strain, 0.06 eV has been taken off its energy there. For a large misfit, larger cells changed the heats by up to 0.2 eV in our three tests, and may change them by more. This state has no moments, and no run started with one on the solute.", "On Cu the La would change the volume by +35.7 Å³, and has 4 S at 2.71 Å. On S it would change the volume by +21.2 Å³, ends 1.37 Å off the site, and has 5 S at 2.76 to 3.22 Å, 3 Cu at 3.03 to 3.26 Å and 1 As at 3.15 Å.", "No site between the atoms was calculated. Each cell was relaxed again after the La had been pushed 0.3 Å off its place, so that no symmetry could hold it. That lowered the cell's energy by 0.85 eV for the lone La on S, and the results above are for that form. A lower form may still have been missed. Zero-point motion and the entropy of vibrations are left out.", "The remaining notes are on the crystal's structure and ground state.", "Another structure of this formula, one built by analogy with a form of Cu₃SbS₄, in space group I-42m, lies 14 meV per atom below the crystal."]}, "run_times": {"this_property": ["Choice of a supercell: 2 s on 16 vCPUs (AMD EPYC).", "r²SCAN single point (8 atoms, 1,024 k-points): 18 s on 4 vCPUs (Intel Xeon 6975P-C).", "r²SCAN single point, 2 runs (8 atoms, 1,024 k-points): 12 to 19 s each on 4 vCPUs (AMD EPYC).", "r²SCAN single point, 8 runs (64 atoms): from 30 s (3×3×3 k-mesh, spin-polarised) to 3.8 min (128 k-points) on 16 vCPUs (AMD EPYC), summing to 12 min.", "r²SCAN relaxation in a fixed cell, 10 runs (64 atoms, 3×3×3 k-mesh): from 29 s (5 steps) to 5.0 min (16 steps) on 16 vCPUs (AMD EPYC), summing to 16 min.", "Together these used 7.6 vCPU-hours.", "Its runs, timed or not, include those on the perfect crystal, but not any shared ones behind its elements' energies and its competing phases."]}}